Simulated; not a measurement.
{"formula": "BaDy2Te4", "space_group": "Pnma", "property": "refractive index and optical absorption", "method": {"name": "r²SCAN+rVV10 by independent particles, moved to HSE06's gap, without excitons, local fields, phonons or spin–orbit coupling", "program": "our DFT code", "known_error": "We have no test with 4f electrons held in the core, and in our tests on 54 other crystals with direct gaps over 1.2 eV, it missed the refractive index measured below the gap by 3% on average."}, "notes": ["If p, d or f levels of Te form a band edge, spin–orbit coupling mixes them, which can brighten a weak or forbidden transition, though not one that parity forbids, and can shrink the spread between polarisations. The 4f electrons of Dy are held in the core, so every transition from or to them is missing, and the real crystal can absorb light below these onsets.", "The onsets share the error of HSE06's gap. In our tests on six semiconductors with 4f electrons in the core, HSE06's gap was narrower than the measured one, mostly an edge of absorption, by 0.35 eV on average and by up to 0.6.", "The remaining notes are on the crystal's structure and ground state.", "Dy is calculated as trivalent, with its 4f electrons held in the core, so their moment and levels are left out. Its PAW file is pslibrary's, regenerated with an added f projector that was set by agreement with VASP.", "Without spin–orbit coupling, a narrow gap in r²SCAN+rVV10 of a compound of Sb, Te, Hg or Tl can be too wide as well as too narrow.", "With spin–orbit coupling a gap in r²SCAN+rVV10 is usually too narrow, so it needn't be nearer the real one than the gap without.", "The ground state's values with spin–orbit coupling are our DFT code's without it, plus the changes that VASP finds in r²SCAN, since our DFT code can't add it with our PAW files that hold 4f electrons in the core."], "caution": "Some of these results are doubtful; see the notes after them.", "structure": {"cell": {"a": 13.686, "b": 4.445, "c": 16.159}, "sites": [["Ba", "4c", 0.2385, 0.25, 0.1697], ["Dy", "4c", 0.059, 0.25, 0.3907], ["Dy", "4c", 0.0813, 0.25, 0.9036], ["Te", "4c", 0.0911, 0.25, 0.5765], ["Te", "4c", 0.2955, 0.25, 0.8395], ["Te", "4c", 0.3725, 0.25, 0.529], ["Te", "4c", 0.4727, 0.25, 0.284]], "relaxed_in": "r²SCAN+rVV10", "starting_structure": "a measured one from the Crystallography Open Database"}, "values": {"refractive_index_at_long_wavelengths": 2.76, "electronic_permittivity": 7.63, "refractive_index_at_589_nm": 3.2, "refractive_index_at_589_nm_by_polarisation": {"along a": 3.11, "along b": 3.28, "along c": 3.2}, "birefringence_at_long_wavelengths": 0.066, "birefringence_at_589_nm": 0.176, "abbe_number": null, "onset_of_direct_absorption_at_1_per_μm_eV": 2.1, "onset_above_band_gap_eV": 0.76, "onset_of_direct_absorption_at_10_per_μm_eV": 2.69, "direct_absorption_at_589_nm_per_μm": 1.0, "efficiency_of_an_ideal_solar_cell_0.5_μm_thick_by_direct_absorption_percent": 14.3}, "ground_state": {"method": "r²SCAN+rVV10", "program": "our DFT code", "energy_above_hull_meV_per_atom": 0, "magnetic_order_without_4f_moments": "none"}, "notes_on_the_results": {"notes": ["Every transition is moved up by 0.31 eV, which makes the least direct gap 1.34 eV, as in HSE06. That is also its band gap.", "The transition across r²SCAN+rVV10's least direct gap, at Γ, is forbidden or nearly so: its Kane energy 2|p|²/m is under 0.01 eV. The first transition at that point whose mean Kane energy is 1 eV or more lies 0.87 eV higher.", "Direct absorption that is under 1 per μm, but can still matter in a thick piece, begins at the least direct gap of 1.34 eV.", "Some polarisation reaches 1 per μm at 1.90 eV, and at 2.16 eV all of them do, a spread of 0.26 eV. By axis, it is first reached at 2.07 eV along a, 2.16 eV along b and 1.90 eV along c.", "Up to 8 eV, the mean ε₂, smoothed by 0.1 eV, has peaks of 12 at 3.3 eV and 9.2 at 5.2 eV.", "Light of 589 nm lies above the direct gap, so the index there is the real part of a complex one, which we haven't tested and which can change fast with the wavelength. The mean index rises by 0.4299 from 656 to 486 nm, for an Abbe number of 5.1, which doesn't count, since the crystal absorbs at or near those wavelengths.", "Sunlight (AM1.5G) offers 35.1 mA/cm² above the band gap of 1.34 eV, of which a film 500 nm thick on a mirror, with no reflection at its front, absorbs 15.2. With only the radiative loss of a perfect absorber with that gap, a film's efficiency would be 14.3%.", "Spin–orbit coupling, which is left out, narrows the least direct gap by an estimated 0.22 eV, and may move the onsets by as much. The absorption at 589 nm could then be much stronger.", "The remaining notes are on the crystal's structure and ground state.", "The ground state's band edges weren't searched for again with spin–orbit coupling, so its gap with that may be too wide."]}, "run_times": {"this_property": ["Our DFT code, HSE06 single point with band energies (28 atoms, 6 k-points, bands at 5 k-points): 6.4 min on 32 vCPUs (Intel Xeon).", "Our DFT code, r²SCAN+rVV10 single point with independent-particle optics (28 atoms, 20 k-points, 10-point k-mesh for the optics, 419 bands, k·p interpolation between the k-points): 2.0 min on 16 vCPUs (AMD EPYC).", "Our DFT code, r²SCAN+rVV10 single point with independent-particle optics (28 atoms, 20 k-points, 1 k-point for the optics, 107 empty bands): 36 s on 16 vCPUs (AMD EPYC).", "Together these used 4.1 vCPU-hours."]}}